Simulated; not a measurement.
{"formula": "Cu2Mg3(PO4)3", "space_group": "C2/c", "property": "infrared spectrum", "method": {"name": "r²SCAN, from the harmonic vibrations at Γ and the Born charges, with those charges from Berry phases, and with the electronic permittivity in HSE06", "program": "dft", "known_error": "In our tests of r²SCAN on 200 measured infrared and Raman lines of 41 crystals, half of the frequencies were within 1.6% and nine in ten within 7%, soft ones worst, but no intensity was compared with a measurement; none of those tests was on a magnet."}, "notes": ["In our tests HSE06's electronic permittivity was 5% below the measured one in MnO, and 7 to 25% below PBEsol+U's in four oxides.", "By symmetry, the optical modes are 27Ag + 30Bg, seen in Raman spectra alone; and 29Au + 31Bu, seen in infrared spectra alone.", "Only a few kinds of bond are examined in naming a mode's motion, so it may also stretch others.", "The lines are at their harmonic, transverse frequencies. Stability away from Γ wasn't calculated. Intensities are areas, averaged over directions and for a mole of the formula as it's written. A relative one has the largest as 100, and is null where symmetry forbids the line. Brackets give the direction of the field that is absorbed. Only the main shares of the kinetic energy are given.", "The remaining notes are on the crystal's structure and ground state.", "r²SCAN can choose the wrong magnetic order, or give one to a crystal that really has none."], "caution": "Some of these results are doubtful; see the notes after them.", "values": {"infrared_active_lines": 60, "strongest_line_cm-1": 1070, "its_intensity_km_per_mol": 2068, "total_intensity_km_per_mol": 12911, "highest_polar_longitudinal_frequency_cm-1": 1168, "lines": [{"frequency_cm-1": 26, "symmetry": "Au (∥ b)", "relative_intensity": 0, "raman_active": false, "kinetic_energy": "Cu 96%"}, {"frequency_cm-1": 78, "symmetry": "Bu (⊥ b)", "relative_intensity": 0, "raman_active": false, "kinetic_energy": "Cu 89%"}, {"frequency_cm-1": 101, "symmetry": "Bg", "relative_intensity": null, "raman_active": true, "kinetic_energy": "Cu 90%"}, {"frequency_cm-1": 107, "symmetry": "Bu (⊥ b)", "relative_intensity": 0, "raman_active": false, "kinetic_energy": "Cu 82%"}, {"frequency_cm-1": 111, "symmetry": "Au (∥ b)", "relative_intensity": 0, "raman_active": false, "kinetic_energy": "Cu 78%"}, {"frequency_cm-1": 112, "symmetry": "Bu (⊥ b)", "relative_intensity": 0, "raman_active": false, "kinetic_energy": "Cu 84%"}, {"frequency_cm-1": 129, "symmetry": "Ag", "relative_intensity": null, "raman_active": true, "kinetic_energy": "O 48%, Cu 28%, P 21%", "motion": "shifts PO₄ groups"}, {"frequency_cm-1": 142, "symmetry": "Bg", "relative_intensity": null, "raman_active": true, "kinetic_energy": "Cu 44%, O 37%"}, {"frequency_cm-1": 145, "symmetry": "Au (∥ b)", "relative_intensity": 0, "raman_active": false, "kinetic_energy": "Cu 57%, O 30%"}, {"frequency_cm-1": 149, "symmetry": "Bu (⊥ b)", "relative_intensity": 0, "raman_active": false, "kinetic_energy": "Cu 45%, O 35%"}, {"frequency_cm-1": 150, "symmetry": "Au (∥ b)", "relative_intensity": 0, "raman_active": false, "kinetic_energy": "O 54%, P 22%, Mg 21%", "motion": "shifts PO₄ groups"}, {"frequency_cm-1": 161, "symmetry": "Ag", "relative_intensity": null, "raman_active": true, "kinetic_energy": "O 62%, P 22%", "motion": "shifts PO₄ groups"}, {"frequency_cm-1": 162, "symmetry": "Bg", "relative_intensity": null, "raman_active": true, "kinetic_energy": "O 41%, Mg 29%, P 17%"}, {"frequency_cm-1": 178, "symmetry": "Bu (⊥ b)", "relative_intensity": 0, "raman_active": false, "kinetic_energy": "O 46%, Mg 26%, Cu 19%"}, {"frequency_cm-1": 180, "symmetry": "Au (∥ b)", "relative_intensity": 0, "raman_active": false, "kinetic_energy": "O 41%, Cu 28%, Mg 18%"}, {"frequency_cm-1": 182, "symmetry": "Bg", "relative_intensity": null, "raman_active": true, "kinetic_energy": "O 64%, P 21%", "motion": "shifts PO₄ groups"}, {"frequency_cm-1": 195, "symmetry": "Bg", "relative_intensity": null, "raman_active": true, "kinetic_energy": "O 63%, Mg 24%"}, {"frequency_cm-1": 196, "symmetry": "Au (∥ b)", "relative_intensity": 0, "raman_active": false, "kinetic_energy": "O 78%", "motion": "turns PO₄ groups"}, {"frequency_cm-1": 198, "symmetry": "Ag", "relative_intensity": null, "raman_active": true, "kinetic_energy": "O 57%, Mg 27%, P 16%"}, {"frequency_cm-1": 199, "symmetry": "Bu (⊥ b)", "relative_intensity": 0, "raman_active": false, "kinetic_energy": "O 71%, P 21%", "motion": "shifts PO₄ groups"}, {"frequency_cm-1": 206, "symmetry": "Bg", "relative_intensity": null, "raman_active": true, "kinetic_energy": "O 63%, P 17%"}, {"frequency_cm-1": 209, "symmetry": "Bu (⊥ b)", "relative_intensity": 1, "raman_active": false, "kinetic_energy": "O 45%, Cu 35%"}, {"frequency_cm-1": 214, "symmetry": "Ag", "relative_intensity": null, "raman_active": true, "kinetic_energy": "O 85%", "motion": "turns PO₄ groups"}, {"frequency_cm-1": 228, "symmetry": "Bg", "relative_intensity": null, "raman_active": true, "kinetic_energy": "O 76%", "motion": "turns PO₄ groups"}, {"frequency_cm-1": 228, "symmetry": "Au (∥ b)", "relative_intensity": 1, "raman_active": false, "kinetic_energy": "O 83%", "motion": "turns PO₄ groups"}, {"frequency_cm-1": 230, "symmetry": "Ag", "relative_intensity": null, "raman_active": true, "kinetic_energy": "Mg 55%, O 32%"}, {"frequency_cm-1": 239, "symmetry": "Bu (⊥ b)", "relative_intensity": 5, "raman_active": false, "kinetic_energy": "O 66%, Mg 20%"}, {"frequency_cm-1": 242, "symmetry": "Ag", "relative_intensity": null, "raman_active": true, "kinetic_energy": "O 68%, Mg 23%"}, {"frequency_cm-1": 242, "symmetry": "Bu (⊥ b)", "relative_intensity": 2, "raman_active": false, "kinetic_energy": "O 65%, P 17%"}, {"frequency_cm-1": 243, "symmetry": "Bg", "relative_intensity": null, "raman_active": true, "kinetic_energy": "O 57%, Mg 31%"}, {"frequency_cm-1": 255, "symmetry": "Bu (⊥ b)", "relative_intensity": 1, "raman_active": false, "kinetic_energy": "O 77%", "motion": "turns PO₄ groups"}, {"frequency_cm-1": 255, "symmetry": "Au (∥ b)", "relative_intensity": 0, "raman_active": false, "kinetic_energy": "O 84%", "motion": "turns PO₄ groups"}, {"frequency_cm-1": 259, "symmetry": "Bg", "relative_intensity": null, "raman_active": true, "kinetic_energy": "O 51%, Mg 43%"}, {"frequency_cm-1": 267, "symmetry": "Bg", "relative_intensity": null, "raman_active": true, "kinetic_energy": "O 44%, P 38%", "motion": "shifts PO₄ groups"}, {"frequency_cm-1": 270, "symmetry": "Bu (⊥ b)", "relative_intensity": 2, "raman_active": false, "kinetic_energy": "Mg 43%, O 35%"}, {"frequency_cm-1": 271, "symmetry": "Ag", "relative_intensity": null, "raman_active": true, "kinetic_energy": "O 72%"}, {"frequency_cm-1": 277, "symmetry": "Au (∥ b)", "relative_intensity": 5, "raman_active": false, "kinetic_energy": "O 61%, P 19%, Mg 19%"}, {"frequency_cm-1": 290, "symmetry": "Bu (⊥ b)", "relative_intensity": 1, "raman_active": false, "kinetic_energy": "Mg 66%, O 24%"}, {"frequency_cm-1": 293, "symmetry": "Bg", "relative_intensity": null, "raman_active": true, "kinetic_energy": "O 51%, Mg 27%"}, {"frequency_cm-1": 294, "symmetry": "Ag", "relative_intensity": null, "raman_active": true, "kinetic_energy": "O 53%, P 27%, Mg 16%", "motion": "shifts PO₄ groups"}, {"frequency_cm-1": 294, "symmetry": "Au (∥ b)", "relative_intensity": 0, "raman_active": false, "kinetic_energy": "Mg 62%, O 27%"}, {"frequency_cm-1": 305, "symmetry": "Bg", "relative_intensity": null, "raman_active": true, "kinetic_energy": "O 46%, Mg 43%"}, {"frequency_cm-1": 314, "symmetry": "Au (∥ b)", "relative_intensity": 17, "raman_active": false, "kinetic_energy": "Mg 52%, O 31%"}, {"frequency_cm-1": 314, "symmetry": "Bu (⊥ b)", "relative_intensity": 38, "raman_active": false, "kinetic_energy": "Mg 47%, O 46%"}, {"frequency_cm-1": 318, "symmetry": "Ag", "relative_intensity": null, "raman_active": true, "kinetic_energy": "Mg 62%, O 31%"}, {"frequency_cm-1": 336, "symmetry": "Ag", "relative_intensity": null, "raman_active": true, "kinetic_energy": "O 46%, Mg 30%, Cu 21%"}, {"frequency_cm-1": 342, "symmetry": "Bg", "relative_intensity": null, "raman_active": true, "kinetic_energy": "Mg 65%, O 21%"}, {"frequency_cm-1": 345, "symmetry": "Au (∥ b)", "relative_intensity": 25, "raman_active": false, "kinetic_energy": "O 37%, Cu 36%, Mg 18%"}, {"frequency_cm-1": 347, "symmetry": "Ag", "relative_intensity": null, "raman_active": true, "kinetic_energy": "Mg 57%, O 35%"}, {"frequency_cm-1": 349, "symmetry": "Bu (⊥ b)", "relative_intensity": 16, "raman_active": false, "kinetic_energy": "Mg 59%, O 33%"}, {"frequency_cm-1": 356, "symmetry": "Bg", "relative_intensity": null, "raman_active": true, "kinetic_energy": "O 49%, Mg 45%"}, {"frequency_cm-1": 360, "symmetry": "Au (∥ b)", "relative_intensity": 1, "raman_active": false, "kinetic_energy": "Mg 64%, O 29%"}, {"frequency_cm-1": 362, "symmetry": "Bg", "relative_intensity": null, "raman_active": true, "kinetic_energy": "Mg 49%, O 49%"}, {"frequency_cm-1": 371, "symmetry": "Bu (⊥ b)", "relative_intensity": 19, "raman_active": false, "kinetic_energy": "O 49%, Mg 46%"}, {"frequency_cm-1": 374, "symmetry": "Ag", "relative_intensity": null, "raman_active": true, "kinetic_energy": "O 59%, Mg 30%"}, {"frequency_cm-1": 385, "symmetry": "Bu (⊥ b)", "relative_intensity": 5, "raman_active": false, "kinetic_energy": "O 46%, Mg 35%"}, {"frequency_cm-1": 388, "symmetry": "Au (∥ b)", "relative_intensity": 0, "raman_active": false, "kinetic_energy": "Mg 47%, O 41%"}, {"frequency_cm-1": 395, "symmetry": "Bu (⊥ b)", "relative_intensity": 5, "raman_active": false, "kinetic_energy": "O 75%"}, {"frequency_cm-1": 406, "symmetry": "Ag", "relative_intensity": null, "raman_active": true, "kinetic_energy": "O 80%"}, {"frequency_cm-1": 409, "symmetry": "Bg", "relative_intensity": null, "raman_active": true, "kinetic_energy": "O 54%, Mg 42%"}, {"frequency_cm-1": 416, "symmetry": "Au (∥ b)", "relative_intensity": 2, "raman_active": false, "kinetic_energy": "O 72%"}, {"frequency_cm-1": 423, "symmetry": "Ag", "relative_intensity": null, "raman_active": true, "kinetic_energy": "O 76%, Mg 19%", "motion": "bends PO₄ groups"}, {"frequency_cm-1": 425, "symmetry": "Bg", "relative_intensity": null, "raman_active": true, "kinetic_energy": "O 96%", "motion": "bends PO₄ groups"}, {"frequency_cm-1": 425, "symmetry": "Bu (⊥ b)", "relative_intensity": 4, "raman_active": false, "kinetic_energy": "O 67%, Mg 18%"}, {"frequency_cm-1": 427, "symmetry": "Au (∥ b)", "relative_intensity": 2, "raman_active": false, "kinetic_energy": "O 83%", "motion": "bends PO₄ groups"}, {"frequency_cm-1": 452, "symmetry": "Bg", "relative_intensity": null, "raman_active": true, "kinetic_energy": "O 69%"}, {"frequency_cm-1": 457, "symmetry": "Ag", "relative_intensity": null, "raman_active": true, "kinetic_energy": "O 81%", "motion": "bends PO₄ groups"}, {"frequency_cm-1": 462, "symmetry": "Au (∥ b)", "relative_intensity": 0, "raman_active": false, "kinetic_energy": "O 85%", "motion": "bends PO₄ groups"}, {"frequency_cm-1": 470, "symmetry": "Bu (⊥ b)", "relative_intensity": 2, "raman_active": false, "kinetic_energy": "O 64%, Mg 22%"}, {"frequency_cm-1": 507, "symmetry": "Bg", "relative_intensity": null, "raman_active": true, "kinetic_energy": "O 87%", "motion": "bends PO₄ groups"}, {"frequency_cm-1": 510, "symmetry": "Bu (⊥ b)", "relative_intensity": 1, "raman_active": false, "kinetic_energy": "O 77%", "motion": "bends PO₄ groups"}, {"frequency_cm-1": 511, "symmetry": "Ag", "relative_intensity": null, "raman_active": true, "kinetic_energy": "O 92%", "motion": "bends PO₄ groups"}, {"frequency_cm-1": 516, "symmetry": "Au (∥ b)", "relative_intensity": 0, "raman_active": false, "kinetic_energy": "O 80%", "motion": "bends PO₄ groups"}, {"frequency_cm-1": 525, "symmetry": "Ag", "relative_intensity": null, "raman_active": true, "kinetic_energy": "O 81%", "motion": "bends PO₄ groups"}, {"frequency_cm-1": 543, "symmetry": "Au (∥ b)", "relative_intensity": 5, "raman_active": false, "kinetic_energy": "O 83%", "motion": "bends PO₄ groups"}, {"frequency_cm-1": 544, "symmetry": "Bu (⊥ b)", "relative_intensity": 3, "raman_active": false, "kinetic_energy": "O 75%, P 20%", "motion": "bends PO₄ groups"}, {"frequency_cm-1": 550, "symmetry": "Ag", "relative_intensity": null, "raman_active": true, "kinetic_energy": "O 67%, P 27%", "motion": "bends PO₄ groups"}, {"frequency_cm-1": 555, "symmetry": "Bg", "relative_intensity": null, "raman_active": true, "kinetic_energy": "O 68%, P 23%", "motion": "bends PO₄ groups"}, {"frequency_cm-1": 562, "symmetry": "Bu (⊥ b)", "relative_intensity": 4, "raman_active": false, "kinetic_energy": "O 72%, P 23%", "motion": "bends PO₄ groups"}, {"frequency_cm-1": 568, "symmetry": "Bg", "relative_intensity": null, "raman_active": true, "kinetic_energy": "O 74%, P 19%", "motion": "bends PO₄ groups"}, {"frequency_cm-1": 571, "symmetry": "Au (∥ b)", "relative_intensity": 4, "raman_active": false, "kinetic_energy": "O 73%, P 21%", "motion": "bends PO₄ groups"}, {"frequency_cm-1": 582, "symmetry": "Bu (⊥ b)", "relative_intensity": 24, "raman_active": false, "kinetic_energy": "O 78%, P 19%", "motion": "bends PO₄ groups"}, {"frequency_cm-1": 597, "symmetry": "Bg", "relative_intensity": null, "raman_active": true, "kinetic_energy": "O 80%, P 18%", "motion": "bends PO₄ groups"}, {"frequency_cm-1": 610, "symmetry": "Bg", "relative_intensity": null, "raman_active": true, "kinetic_energy": "O 72%, P 24%", "motion": "bends PO₄ groups"}, {"frequency_cm-1": 617, "symmetry": "Au (∥ b)", "relative_intensity": 6, "raman_active": false, "kinetic_energy": "O 69%, P 21%", "motion": "bends PO₄ groups"}, {"frequency_cm-1": 619, "symmetry": "Bg", "relative_intensity": null, "raman_active": true, "kinetic_energy": "O 85%", "motion": "bends PO₄ groups"}, {"frequency_cm-1": 621, "symmetry": "Bu (⊥ b)", "relative_intensity": 0, "raman_active": false, "kinetic_energy": "O 77%, P 18%", "motion": "bends PO₄ groups"}, {"frequency_cm-1": 623, "symmetry": "Ag", "relative_intensity": null, "raman_active": true, "kinetic_energy": "O 80%, P 17%", "motion": "bends PO₄ groups"}, {"frequency_cm-1": 624, "symmetry": "Ag", "relative_intensity": null, "raman_active": true, "kinetic_energy": "O 77%, P 21%", "motion": "bends PO₄ groups"}, {"frequency_cm-1": 631, "symmetry": "Au (∥ b)", "relative_intensity": 9, "raman_active": false, "kinetic_energy": "O 76%, P 17%", "motion": "bends PO₄ groups"}, {"frequency_cm-1": 643, "symmetry": "Bu (⊥ b)", "relative_intensity": 11, "raman_active": false, "kinetic_energy": "O 79%", "motion": "bends PO₄ groups"}, {"frequency_cm-1": 677, "symmetry": "Au (∥ b)", "relative_intensity": 18, "raman_active": false, "kinetic_energy": "O 84%", "motion": "bends PO₄ groups"}, {"frequency_cm-1": 691, "symmetry": "Ag", "relative_intensity": null, "raman_active": true, "kinetic_energy": "O 81%", "motion": "bends PO₄ groups"}, {"frequency_cm-1": 940, "symmetry": "Bu (⊥ b)", "relative_intensity": 47, "raman_active": false, "kinetic_energy": "O 81%, P 18%", "motion": "stretches P–O"}, {"frequency_cm-1": 941, "symmetry": "Bg", "relative_intensity": null, "raman_active": true, "kinetic_energy": "O 75%, P 24%", "motion": "stretches P–O"}, {"frequency_cm-1": 947, "symmetry": "Ag", "relative_intensity": null, "raman_active": true, "kinetic_energy": "O 98%", "motion": "stretches P–O symmetrically"}, {"frequency_cm-1": 948, "symmetry": "Bg", "relative_intensity": null, "raman_active": true, "kinetic_energy": "O 65%, P 35%", "motion": "stretches P–O antisymmetrically"}, {"frequency_cm-1": 950, "symmetry": "Au (∥ b)", "relative_intensity": 4, "raman_active": false, "kinetic_energy": "O 97%", "motion": "stretches P–O symmetrically"}, {"frequency_cm-1": 953, "symmetry": "Bu (⊥ b)", "relative_intensity": 8, "raman_active": false, "kinetic_energy": "O 65%, P 34%", "motion": "stretches P–O antisymmetrically"}, {"frequency_cm-1": 963, "symmetry": "Au (∥ b)", "relative_intensity": 15, "raman_active": false, "kinetic_energy": "O 95%", "motion": "stretches P–O"}, {"frequency_cm-1": 963, "symmetry": "Ag", "relative_intensity": null, "raman_active": true, "kinetic_energy": "O 96%", "motion": "stretches P–O"}, {"frequency_cm-1": 972, "symmetry": "Bu (⊥ b)", "relative_intensity": 75, "raman_active": false, "kinetic_energy": "O 66%, P 34%", "motion": "stretches P–O antisymmetrically"}, {"frequency_cm-1": 976, "symmetry": "Bg", "relative_intensity": null, "raman_active": true, "kinetic_energy": "O 81%, P 19%", "motion": "stretches P–O"}, {"frequency_cm-1": 995, "symmetry": "Au (∥ b)", "relative_intensity": 9, "raman_active": false, "kinetic_energy": "O 65%, P 35%", "motion": "stretches P–O antisymmetrically"}, {"frequency_cm-1": 1014, "symmetry": "Ag", "relative_intensity": null, "raman_active": true, "kinetic_energy": "O 64%, P 36%", "motion": "stretches P–O antisymmetrically"}, {"frequency_cm-1": 1024, "symmetry": "Au (∥ b)", "relative_intensity": 92, "raman_active": false, "kinetic_energy": "O 65%, P 35%", "motion": "stretches P–O antisymmetrically"}, {"frequency_cm-1": 1026, "symmetry": "Bu (⊥ b)", "relative_intensity": 20, "raman_active": false, "kinetic_energy": "O 68%, P 32%", "motion": "stretches P–O antisymmetrically"}, {"frequency_cm-1": 1033, "symmetry": "Ag", "relative_intensity": null, "raman_active": true, "kinetic_energy": "O 59%, P 41%", "motion": "stretches P–O antisymmetrically"}, {"frequency_cm-1": 1046, "symmetry": "Bg", "relative_intensity": null, "raman_active": true, "kinetic_energy": "O 56%, P 43%", "motion": "stretches P–O antisymmetrically"}, {"frequency_cm-1": 1070, "symmetry": "Bu (⊥ b)", "relative_intensity": 100, "raman_active": false, "kinetic_energy": "O 57%, P 43%", "motion": "stretches P–O antisymmetrically"}, {"frequency_cm-1": 1074, "symmetry": "Au (∥ b)", "relative_intensity": 3, "raman_active": false, "kinetic_energy": "O 57%, P 43%", "motion": "stretches P–O antisymmetrically"}, {"frequency_cm-1": 1093, "symmetry": "Bg", "relative_intensity": null, "raman_active": true, "kinetic_energy": "O 60%, P 40%", "motion": "stretches P–O antisymmetrically"}, {"frequency_cm-1": 1096, "symmetry": "Ag", "relative_intensity": null, "raman_active": true, "kinetic_energy": "O 59%, P 41%", "motion": "stretches P–O antisymmetrically"}, {"frequency_cm-1": 1102, "symmetry": "Au (∥ b)", "relative_intensity": 4, "raman_active": false, "kinetic_energy": "O 62%, P 38%", "motion": "stretches P–O antisymmetrically"}, {"frequency_cm-1": 1105, "symmetry": "Ag", "relative_intensity": null, "raman_active": true, "kinetic_energy": "O 62%, P 38%", "motion": "stretches P–O antisymmetrically"}, {"frequency_cm-1": 1110, "symmetry": "Bu (⊥ b)", "relative_intensity": 3, "raman_active": false, "kinetic_energy": "O 58%, P 42%", "motion": "stretches P–O antisymmetrically"}, {"frequency_cm-1": 1125, "symmetry": "Bg", "relative_intensity": null, "raman_active": true, "kinetic_energy": "O 59%, P 41%", "motion": "stretches P–O antisymmetrically"}]}, "structure": {"cell": {"a": 11.683, "b": 12.617, "c": 6.456, "beta": 114.07}, "sites": [["Cu", "4a", 0, 0, 0], ["Cu", "4e", 0, 0.4977, 0.25], ["Mg", "4e", 0, 0.7412, 0.25], ["Mg", "8f", 0.2129, 0.1578, 0.6204], ["P", "4e", 0, 0.2934, 0.25], ["P", "8f", 0.2327, 0.1151, 0.1236], ["O", "8f", 0.0374, 0.2271, 0.4652], ["O", "8f", 0.1027, 0.3753, 0.2601], ["O", "8f", 0.1248, 0.3934, 0.8235], ["O", "8f", 0.163, 0.1672, 0.8906], ["O", "8f", 0.1758, 0.0028, 0.1137], ["O", "8f", 0.2201, 0.1816, 0.3105]], "relaxed_in": "r²SCAN", "starting_structure": "a guess, made by putting other elements into another crystal's structure, and relaxing or resizing it with learned potentials"}, "ground_state": {"method": "r²SCAN", "program": "dft", "energy_above_hull_meV_per_atom": 0, "magnetic_order": "antiferromagnetic", "kind_of_order_is_decided_in_this_method": false}, "notes_on_the_results": {"notes": ["The second strongest line, at 1024 cm⁻¹, is 92% as strong as the strongest, so a small error could make them change places.", "The Born charges, as means over directions and each element's atoms, are 1.34 for Cu, 2.28 for Mg, 3.59 for P and −1.69 for O. A line's dipole needn't follow from the mean Born charges, since their principal values run from 0.67 to 2.24 for Cu, from 2.74 to 4.31 for P and from −3.01 to −0.98 for O.", "The remaining notes are on the crystal's structure and ground state.", "Learned potentials relaxed some other structures of this formula and put them higher, and DFT didn't calculate them, so one may still be lower.", "The magnetic order is undecided, since the lowest states are too close to rank with confidence.", "Without a U, the gap in r²SCAN of a compound with moments on an open d shell can be several times too narrow."]}, "run_times": {"this_property": ["r²SCAN finite-difference Γ-point phonons with their ground state (40 atoms, 90 k-points, spin-polarised): 2.2 h on 16 vCPUs (Intel Xeon).", "r²SCAN single point with Berry-phase polarisation, 61 runs (40 atoms, 150 k-points, spin-polarised): 82 s to 5.3 min each on 16 vCPUs, summing to 3.2 h.", "HSE06 single point (40 atoms, 24 k-points, spin-polarised): 3.0 min on 16 vCPUs (Intel Xeon).", "HSE06 DFPT permittivity and Born charges with their ground state (40 atoms, 24 k-points, further k-points of its own for the field's response, spin-polarised): 18 min on 32 vCPUs (Intel Xeon).", "Together these used 97 vCPU-hours."]}}